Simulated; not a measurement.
{"material": "amorphous In₄₈Ga₃₂Sn₂₀ oxide", "nominal_atomic_percent": {"Ga": 12.31, "In": 18.46, "O": 61.54, "Sn": 7.69}, "how_its_cells_were_made": "The learned potential PET-MAD-S 1.6 cooled 6 melts of about 98 atoms (starting temperature 3500 to 4200 K) at 78 to 93 K/ps, with its pressure corrected to DFT's, to 45% of their starting temperature, and then to 300 K in a few ps. VASP, in r²SCAN+rVV10 without spin, then relaxed each glass's atoms and volume at 0 K. Springs kept the hot anions from pairing. So fast a quench leaves more disorder than a real glass has, and the composition may really crystallise or unmix.", "cell": "Number 4 of 6. One cell's values scatter about the glass's.", "atoms_in_the_cell": {"Ga": 12, "In": 18, "O": 59, "Sn": 7}, "structure": {"method": "A learned potential's quench, last relaxed in r²SCAN+rVV10 by our DFT code.", "cubic_cell_side_angstrom": 10.71, "positions_angstrom": {"Ga": [[3.76, 5.78, 6.84], [0.57, 0.58, 9.01], [3.22, 3.41, 5.2], [9.96, 10.09, 0.71], [8.35, 9.58, 8.36], [9.4, 2.52, 0.45], [4.48, 2.09, 2.46], [2.28, 8.99, 3.29], [7.46, 7.64, 4.29], [8.18, 4.88, 9.29], [6.75, 2.79, 4.14], [8.89, 1.64, 7.85]], "In": [[4.58, 6.0, 3.9], [5.68, 9.92, 2.8], [9.65, 3.53, 4.77], [9.06, 0.1, 3.46], [6.42, 4.99, 1.31], [5.63, 9.97, 10.24], [1.42, 3.74, 2.37], [0.23, 9.34, 6.41], [0.87, 3.52, 7.58], [2.66, 0.16, 0.87], [5.87, 6.96, 8.68], [3.15, 3.31, 10.05], [4.04, 8.69, 5.72], [6.44, 0.39, 5.76], [2.75, 8.53, 8.92], [3.35, 0.84, 7.73], [8.04, 7.8, 0.63], [9.54, 6.52, 6.91]], "O": [[4.51, 2.3, 8.7], [10.48, 0.04, 4.94], [4.72, 10.4, 6.63], [2.74, 8.73, 1.47], [1.69, 7.22, 10.08], [2.27, 1.99, 6.19], [4.66, 0.52, 1.44], [7.46, 3.33, 8.3], [2.18, 9.72, 5.14], [9.91, 2.61, 6.72], [1.79, 4.58, 9.16], [4.02, 7.54, 7.53], [10.61, 4.93, 6.06], [2.39, 4.6, 6.52], [3.19, 6.8, 5.25], [8.99, 9.22, 10.13], [1.82, 1.92, 8.85], [2.6, 4.7, 3.88], [4.45, 7.66, 10.11], [0.85, 10.46, 10.62], [10.63, 5.15, 3.45], [9.54, 9.03, 2.21], [7.87, 3.64, 0.18], [0.57, 2.53, 3.84], [3.66, 10.35, 9.67], [7.54, 0.44, 7.51], [1.14, 7.48, 3.49], [0.01, 3.76, 0.77], [0.81, 7.32, 6.51], [9.04, 8.48, 7.09], [9.2, 7.29, 4.7], [4.77, 4.57, 5.45], [5.12, 3.88, 0.03], [7.34, 9.58, 4.24], [3.34, 2.06, 3.91], [6.15, 2.46, 5.94], [7.14, 6.14, 10.3], [7.61, 5.83, 7.58], [9.94, 6.65, 0.85], [4.18, 8.78, 3.64], [6.93, 0.87, 10.26], [5.12, 5.12, 7.95], [4.8, 6.23, 1.91], [7.64, 4.4, 4.93], [5.86, 1.06, 3.75], [2.15, 5.32, 1.08], [9.39, 0.97, 1.48], [9.9, 5.37, 8.93], [5.92, 7.16, 5.1], [5.71, 3.54, 2.76], [9.8, 1.94, 9.47], [7.75, 6.7, 2.53], [1.66, 10.69, 2.73], [8.41, 2.0, 3.98], [1.75, 10.01, 7.85], [6.47, 9.02, 1.16], [2.85, 2.43, 1.24], [9.98, 10.7, 7.9], [6.67, 8.83, 8.8]], "Sn": [[6.52, 4.32, 6.63], [9.95, 6.97, 2.84], [3.25, 6.96, 0.8], [0.55, 5.55, 10.45], [6.21, 2.56, 9.73], [1.31, 6.0, 4.98], [1.6, 0.94, 4.51]]}}, "density": {"method": "The volume that VASP's r²SCAN+rVV10 gave after the learned potential's quench.", "known_error": "It was 4% from the measured density (root mean square) in 45 oxide glasses and dense films.", "g_per_cm3": 6.32}, "thermal_conductivity": {"method": "Calculated by the harmonic theory of Allen and Feldman, in r²SCAN+rVV10 without spin, by our plane-wave PAW DFT code. That relaxed the cell's atoms again at its volume, to 0.003 eV/Å, and found its force constants by perturbation theory, at 500 eV and Γ. They were interpolated to 4×4×4 wavevectors, with the long-ranged forces of the Born charges. A mode's diffusivity sums its couplings to the others by the heat flux, and we gave that sum's delta function a Gaussian's standard deviation of 1.1 meV, which is four spacings of the lower half of the modes. The modes have Bose–Einstein statistics, and the structure is frozen at every temperature. Anharmonicity, the long free paths of sound waves, any electrons' heat and a film's interfaces are left out.", "known_error": "It usually reads low, and it failed its check on films. For about 55 bulk oxide glasses at room temperature, it gave a median 0.8 of the measured value, and 0.65 to 1.1 for eight in ten. About a quarter of those were measured as diffusivities, which we multiplied by our own heat capacities. For 19 oxide and nitride films the median was 0.8 too, but that range was 0.5 to 1.6, and it predicted the changes between one laboratory's films no better than assuming none. In–Zn and In–Ga–Zn oxides read 0.45 to 0.75, and no oxide of Hf or Zr could be checked. Other temperatures are nearly unchecked, and the cold values can be much lower still, as Si₃N₄'s was at 100 K.", "at_300_k_w_per_m_k": 0.769, "along_x_y_and_z_at_300_k_w_per_m_k": [0.765, 0.765, 0.778], "by_temperature_w_per_m_k": {"100 K": 0.424, "150 K": 0.562, "200 K": 0.657, "250 K": 0.723, "300 K": 0.769, "400 K": 0.826, "500 K": 0.857, "600 K": 0.875}}, "dielectric_response": {"method": "Perturbation theory in r²SCAN+rVV10 by our DFT code, on a shifted 2×2×2 mesh, with the ions' part from the harmonic modes at Γ. One soft mode can dominate that part in a cell.", "known_error": "These weren't themselves checked against measurements. In 356 oxide cells both constants were a median 2% above those of a method in VASP, whose static constant erred by about 25% against measured oxides. That one was 1.6 to 1.8 times too high for five of nine films with much La or Zr, and only 0.4 to 0.6 of the four highest measured constants, those of Nb₂O₅, SrTa₂O₆, LaLuO₃ and a bismuth borate.", "electronic_dielectric_constant": 4.12, "static_dielectric_constant": 15.4, "mean_born_charges_e": {"Ga": 2.98, "In": 3.31, "O": -2.08, "Sn": 3.97}}, "run_times": ["r²SCAN+rVV10 relaxation, perturbation theory with a field and Allen–Feldman sums in our DFT code (96 atoms): 512 s on 16 vCPUs (AMD EPYC)."]}